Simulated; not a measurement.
{"formula": "CsTlSiTe2S", "space_group": "C2/m", "property": "refractive index and optical absorption", "method": {"name": "r²SCAN+rVV10 by independent particles, moved to HSE06's gap, without excitons, local fields, phonons or spin–orbit coupling", "program": "dft", "known_error": "In our tests on 54 crystals with direct gaps over 1.2 eV, it missed the refractive index measured below the gap by 3% on average, while Abbe numbers were about a quarter too high, and absorption near the edge was often only half the measured."}, "notes": ["If p, d or f levels of Tl and Te form a band edge, spin–orbit coupling mixes them, which can brighten a weak or forbidden transition, though not one that parity forbids, and can shrink the spread between polarisations.", "The onsets share the error of HSE06's gap. In our tests on 150 semiconductors to which it gave 1 to 4 eV, HSE06 missed the measured gap by 0.3 eV on average, and was up to about 1 eV too narrow in ionic ones.", "Coordinates of k are in the reciprocal axes of the conventional cell.", "The remaining notes are on the crystal's structure and ground state.", "The gap in r²SCAN+rVV10 is typically 20 to 30% too narrow, by our tests.", "With spin–orbit coupling a gap in r²SCAN+rVV10 is usually too narrow, so it needn't be nearer the real one than the gap without."], "caution": "Some of these results are doubtful; see the notes after them.", "structure": {"cell": {"a": 14.561, "b": 7.222, "c": 10.76, "beta": 130.42}, "sites": [["Cs", "4i", 0.2437, 0, 0.8602], ["Tl", "4i", 0.3962, 0, 0.6305], ["Si", "4i", 0.1075, 0, 0.176], ["Te", "4i", 0.1004, 0, 0.3984], ["Te", "4i", 0.3163, 0, 0.2781], ["S", "4g", 0, 0.2234, 0]], "relaxed_in": "r²SCAN+rVV10", "starting_structure": "a calculated one from the Open Quantum Materials Database"}, "values": {"refractive_index_at_long_wavelengths": 2.47, "electronic_permittivity": 6.08, "refractive_index_at_589_nm": 2.73, "refractive_index_at_589_nm_by_polarisation": {"along b": 2.64, "at 9° from c": 2.75, "nearly perpendicular to the bc plane": 2.8}, "birefringence_at_long_wavelengths": 0.162, "birefringence_at_589_nm": 0.151, "abbe_number": null, "onset_of_direct_absorption_at_1_per_μm_eV": 2.56, "onset_above_band_gap_eV": 0.2, "onset_of_direct_absorption_at_10_per_μm_eV": 2.93, "direct_absorption_at_589_nm_per_μm": 0, "efficiency_of_an_ideal_solar_cell_0.5_μm_thick_by_direct_absorption_percent": 10.8}, "ground_state": {"method": "r²SCAN+rVV10", "program": "dft", "energy_above_hull_meV_per_atom": 7, "magnetic_order": "none"}, "notes_on_the_results": {"notes": ["Every transition is moved up by 0.41 eV, which makes the least direct gap 2.46 eV, as in HSE06. The band gap in HSE06 is 2.35 eV, and without phonons nothing is absorbed between the two.", "The transition across r²SCAN+rVV10's least direct gap, at a point near k = (0, 0.59, 0), is weak: its Kane energy 2|p|²/m is 0.08 eV, as a mean over polarisations. The first transition at that point whose mean Kane energy is 1 eV or more lies 0.46 eV higher.", "Some polarisation reaches 1 per μm at 2.53 eV, and at 2.68 eV all of them do, a spread of 0.15 eV. The first polarisation lies along b and the last at 19° from c, 90° apart.", "Up to 9 eV, the mean ε₂, smoothed by 0.1 eV, has peaks of 8.4 at 4.2 eV, 8.4 at 5.2 eV and 6.1 at 6.9 eV.", "The mean index rises by 0.3922 from 656 to 486 nm, for an Abbe number of 4.4, which doesn't count, since the crystal absorbs at or near those wavelengths.", "Sunlight (AM1.5G) offers 8.2 mA/cm² above the band gap of 2.35 eV, of which a film 500 nm thick on a mirror, with no reflection at its front, absorbs 5.7 by direct transitions. With only the radiative loss of a perfect absorber with that gap, a film's efficiency would be 10.8%.", "Spin–orbit coupling, which is left out, narrows the least direct gap by 0.18 eV, and may move the onsets by as much."]}, "run_times": {"this_property": ["HSE06 single point with band energies (12 atoms, 30 k-points, bands at 9 k-points): 30 s on 16 vCPUs (Intel Xeon).", "r²SCAN+rVV10 single point with independent-particle optics (12 atoms, 45 k-points, 138 bands, k·p interpolation between the k-points): 2.3 min on 4 vCPUs (Intel Xeon).", "r²SCAN+rVV10 single point with independent-particle optics (12 atoms, 45 k-points, 1 k-point for the optics, 25 empty bands): 66 s on 4 vCPUs (Intel Xeon).", "Together these used 21 vCPU-minutes."]}}